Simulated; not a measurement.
{"formula": "Rh2Cm5O12", "space_group": "C2/m", "property": "band gap", "method": {"name": "HSE06, without phonons or spin–orbit coupling", "program": "dft", "known_error": "We have no test on such magnets, and in our tests on four magnetic dioxides of actinides HSE06 missed the measured gap by 0.3 eV on average."}, "notes": ["The least direct gap is taken within one spin.", "HSE06's band edges were sought on its k-mesh, at points where the ground state's bands lie at or near their edges, and where its own levels pointed to a narrower gap. So a place that symmetry doesn't fix is usually taken from those bands, and is only rough.", "HSE06 with spin–orbit coupling isn't set up here for magnets.", "Coordinates of k are in the reciprocal axes of the conventional cell.", "The remaining notes are on the crystal's structure and ground state.", "Nearly all the compounds of Cm from which the hull is built are copies of like elements' compounds, so a missing competing phase is likelier than usual.", "Without a U, r²SCAN can turn an insulating oxide or halide with moments into a metal.", "The magnetic orders were compared without spin–orbit coupling, which is strong on Rh, and can change which is lowest.", "r²SCAN can give a metal moments that are too large, or that the real one lacks, and can choose the wrong order."], "caution": "Some of these results are doubtful; see the notes after them.", "structure": {"cell": {"a": 12.579, "b": 5.987, "c": 7.37, "beta": 107.01}, "sites": [["Rh", "4g", 0, 0.2458, 0], ["Cm", "2c", 0, 0, 0.5], ["Cm", "4i", 0.3069, 0, 0.6449], ["Cm", "4i", 0.3079, 0, 0.1635], ["O", "4i", -0.0007, 0, 0.1771], ["O", "4i", 0.4994, 0, 0.1831], ["O", "8j", 0.1525, 0.2493, 0.5743], ["O", "8j", 0.1638, 0.2617, 0.0839]], "relaxed_in": "r²SCAN", "starting_structure": "a guess, made by putting other elements into another crystal's structure, with its cell estimated from like compounds, by learned potentials and a fit to DFT's volumes"}, "values": {"band_gap_eV": 0.24, "gap_type": "indirect, but nearly direct", "valence_top_at": "zone-boundary point k = (0, 0, 0.5)", "conduction_bottom_at": "near k = (0.4, 0.4, 0.4)", "least_direct_gap_eV": 0.26, "least_direct_gap_at": "zone-boundary point k = (0, 0, 0.5)", "band_gap_with_spin_orbit_eV": null}, "ground_state": {"method": "r²SCAN", "program": "dft", "energy_above_hull_meV_per_atom": 0, "band_gap_eV": 0.0, "band_gap_with_spin_orbit_eV": 0.0, "magnetic_order": "ferrimagnetic"}, "notes_on_the_results": {"notes": ["Both edges belong to the majority spin.", "HSE06 can hold up moments and open a false gap in a compound of a 4d or 5d metal that is really a metal, as many ruthenates and molybdates are."]}, "run_times": {"this_property": ["HSE06 single point with band energies, 2 runs (19 atoms, 75 k-points, spin-polarised): 25 min (bands at 5 k-points) and 31 min (bands at 12 k-points) on 16 vCPUs (Intel Xeon).", "HSE06 single point with band energies (19 atoms, 75 k-points, bands at 12 k-points, spin-polarised): 26 min on 32 vCPUs (Intel Xeon).", "PBEsol+U single point, 6 runs (19 atoms, 15 k-points, spin-polarised): 32 to 59 s each on 4 vCPUs (Intel Xeon), summing to 4.8 min.", "PBEsol+U search for the lowest filling of the orbitals (19 atoms, 15 k-points, spin-polarised, light settings): 7.3 min on 4 vCPUs (Intel Xeon).", "Together these used 30 vCPU-hours."]}}